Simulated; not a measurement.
{"formula": "Tl2NpGeS4", "space_group": "P2/m", "property": "electric field gradients and quadrupole couplings", "method": {"name": "r²SCAN+rVV10", "program": "dft", "known_error": "In our tests on 74 crystals, none a known magnet or with a U, 83 quadrupole couplings lay typically 10% from the measured ones, but small ones can be far off, and in four salts with nearly degenerate d orbitals Fe's Mössbauer splittings were mostly 1.6 to 3 times too large."}, "notes": ["The gradients are for atoms at rest. Vzz is the tensor's principal value of largest size. A coupling is the size of eQVzz/h, for the isotope's tabulated quadrupole moment Q (Stone, IAEA, INDC(NDS)-0833, 2021). A site's number counts its element's sites in the structure's order.", "Spin–orbit coupling is left out, which can move the gradients at and beside Tl and Np. In our tests it moved some heavy elements' by next to nothing, and Bi's in Bi₂Se₃ by over half.", "We haven't compared a gradient at Tl1 and Tl2 with measurement, so the known error doesn't cover it.", "The gradients are those of the magnetic state, whose order, uneven filling of the orbitals or slight distortion can give a site a gradient or an asymmetry that the structure's symmetry forbids. Where it makes a site's atoms differ, the largest is given. An NQR line leaves out the hyperfine field of that order, which would split it.", "The remaining notes are on the crystal's structure and ground state.", "A partly filled 5f shell has several states in r²SCAN, and a calculation can end in one that is up to 0.1 eV per atom above the lowest, with another gap and another ranking of the magnetic orders.", "The ground state's moments on neptunium are the spins alone, without the orbital moments that spin–orbit coupling brings. The real moments on neptunium, and their order, may be quite different, or they may vanish.", "r²SCAN puts the filled 5f levels of neptunium too high and the empty ones too low, so the real gap may be much wider than r²SCAN's.", "r²SCAN+rVV10 can choose the wrong magnetic order, or give one to a crystal that really has none."], "values": {"sites": {"Tl1": {"Vzz_1e21_V_per_m2": -7.79, "asymmetry": 0.17}, "Tl2": {"Vzz_1e21_V_per_m2": -6.81, "asymmetry": 0.08}, "Np": {"Vzz_1e21_V_per_m2": null}, "Ge": {"Vzz_1e21_V_per_m2": 1.54, "asymmetry": 0.14, "isotope": "73Ge", "quadrupole_coupling_size_MHz": 7.3, "highest_NQR_line_MHz": 1.21}, "S1": {"Vzz_1e21_V_per_m2": 3.78, "asymmetry": 0.42, "Vzz_axis": "towards a neighbouring Ge", "isotope": "33S", "quadrupole_coupling_size_MHz": 6.35, "highest_NQR_line_MHz": 3.26}, "S2": {"Vzz_1e21_V_per_m2": -3.77, "asymmetry": 0.28, "Vzz_axis": "towards a neighbouring Np", "isotope": "33S", "quadrupole_coupling_size_MHz": 6.32, "highest_NQR_line_MHz": 3.2}}}, "structure": {"cell": {"a": 6.899, "b": 3.996, "c": 7.637, "beta": 106.96}, "sites": [["Tl", "1a", 0, 0, 0], ["Tl", "1e", 0.5, 0.5, 0], ["Np", "1f", 0, 0.5, 0.5], ["Ge", "1g", 0.5, 0, 0.5], ["S", "2m", 0.2321, 0, 0.6973], ["S", "2n", 0.2622, 0.5, 0.3059]], "relaxed_in": "r²SCAN+rVV10", "starting_structure": "a calculated one from the Alexandria database"}, "ground_state": {"method": "r²SCAN+rVV10", "program": "dft", "energy_above_hull_meV_per_atom": 78, "magnetic_order": "antiferromagnetic"}, "notes_on_the_results": {"notes": ["In 10²¹ V/m², Vzz comes out as +17.2 (asymmetry 0.53) at Np. That isn't given as a value, since the f shell may be partly filled, and this calculation can't be relied on for which of its orbitals are filled.", "By Löwdin's projections, S1's p orbital along the axis of Vzz holds 1.47 electrons, and the two across it 1.53 each on average; S2's p orbital along the axis of Vzz holds 1.53 electrons, and the two across it 1.49 each on average. These counts move charge from anions to cations, so they compare only between sites with like neighbours, and to about 0.03 electron. In our tests an imbalance of under 0.2 electron followed the gradient poorly."]}, "run_times": {"this_property": ["r²SCAN+rVV10 single point with electric field gradients (16 atoms, 100 k-points, spin-polarised): 1.9 min on 16 vCPUs (Intel Xeon).", "r²SCAN+rVV10 single point (16 atoms, 100 k-points, spin-polarised): 69 s on 16 vCPUs (Intel Xeon).", "Together these used 49 vCPU-minutes."]}}